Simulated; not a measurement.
{"formula": "C17H13ClO2", "space_group": "P2_1", "property": "band gap", "method": {"name": "HSE06, without phonons or spin–orbit coupling, but for the values that name the coupling", "program": "dft", "known_error": "In our tests on crystals of molecules or rare-gas atoms, HSE06's gap was 2 to 4.6 eV narrower than our G₀W₀'s and 3.8 narrower than one measured band gap, though 0.3 above one edge of absorption."}, "notes": ["HSE06's band edges were sought on its k-mesh, at points where the ground state's bands lie at or near their edges, and where its own levels pointed to a narrower gap. So a place that symmetry doesn't fix is usually taken from those bands, and is only rough.", "Coordinates of k are in the reciprocal axes of the conventional cell."], "structure": {"cell": {"a": 7.858, "b": 5.216, "c": 16.07, "beta": 98.08}, "sites": [["C", "2a", -0.0051, -0.0132, 0.3644], ["C", "2a", 0.0473, 0.8169, 0.4302], ["C", "2a", 0.0606, 0.3289, 0.2646], ["C", "2a", 0.0851, 0.5376, 0.8242], ["C", "2a", 0.1155, 0.1606, 0.34], ["C", "2a", 0.1337, 0.7596, 0.9655], ["C", "2a", 0.1812, 0.4959, 0.6808], ["C", "2a", 0.167, 0.5559, 0.9143], ["C", "2a", 0.1962, 0.6537, 0.7596], ["C", "2a", 0.2126, 0.7725, 0.0485], ["C", "2a", 0.2145, 0.8232, 0.4718], ["C", "2a", 0.2804, 0.3636, 0.9471], ["C", "2a", 0.2823, 0.1679, 0.3822], ["C", "2a", 0.3178, 0.3827, 0.6559], ["C", "2a", 0.325, 0.5789, 0.0793], ["C", "2a", 0.3321, 0, 0.4485], ["C", "2a", 0.3609, 0.3739, 0.0296], ["H", "2a", 0.0425, 0.1775, 0.5512], ["H", "2a", 0.0435, 0.9075, 0.941], ["H", "2a", 0.0575, 0.3361, 0.8082], ["H", "2a", 0.1388, 0.5012, 0.2636], ["H", "2a", 0.1879, 0.931, 0.0887], ["H", "2a", 0.2524, 0.6912, 0.5232], ["H", "2a", 0.3078, 0.2655, 0.5997], ["H", "2a", 0.3048, 0.2023, 0.9079], ["H", "2a", 0.3292, 0.688, 0.7866], ["H", "2a", 0.3733, 0.3048, 0.3629], ["H", "2a", 0.4442, 0.4051, 0.6917], ["H", "2a", 0.4489, 0.2242, 0.0549], ["H", "2a", 0.4623, 0.0057, 0.4815], ["O", "2a", 0.0698, 0.1859, 0.1895], ["O", "2a", 0.1139, 0.8968, 0.7405], ["Cl", "2a", 0.4259, 0.5959, 0.1829]], "relaxed_in": "r²SCAN+rVV10", "starting_structure": "a measured one from the Crystallography Open Database"}, "values": {"band_gap_eV": 4.19, "gap_type": "indirect", "valence_top_at": "zone-boundary point k = (0, 0, 0.5)", "conduction_bottom_at": "near k = (0, 0.33, 0)", "least_direct_gap_eV": 4.25, "least_direct_gap_at": "zone-boundary point k = (0, 0, 0.5)", "band_gap_with_spin_orbit_eV": 4.19}, "ground_state": {"method": "r²SCAN+rVV10", "program": "dft", "energy_above_hull_meV_per_atom": 239, "band_gap_eV": 3.43, "magnetic_order": "none"}, "notes_on_the_results": {"notes": ["Spin–orbit coupling doesn't change the gap in r²SCAN on this structure, and so is taken not to change HSE06's.", "The remaining notes are on the crystal's structure and ground state.", "Its volume ends 5% smaller than in the measured structure from which it began. The calculation leaves out thermal and zero-point expansion."]}, "run_times": {"this_property": ["HSE06 single point with band energies (66 atoms, 8 k-points, bands at 5 k-points): 25 s on 16 vCPUs (AMD EPYC).", "r²SCAN single point, 2 runs (66 atoms): 9 s (18 k-points) and 19 s (60 k-points) on 16 vCPUs (AMD EPYC).", "r²SCAN single point with band energies, 2 runs (66 atoms, 18 k-points): 11 s (bands at 14 k-points) and 31 s (bands at 46 k-points) on 16 vCPUs (AMD EPYC).", "r²SCAN+SOC single point with band energies (66 atoms, 18 k-points, with a search for the band edges over many further k-points): 1.8 min on 16 vCPUs (AMD EPYC).", "Together these used 54 vCPU-minutes.", "Of these, the runs added for a study of the band edges with spin–orbit coupling (methods run: r²SCAN, r²SCAN+SOC) used 47 vCPU-minutes.", "A calculation may also rest on runs that weren't added for it."]}}